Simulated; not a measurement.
{"formula": "Ta2O5", "space_group": "C2/m", "property": "spontaneous polarisation and its reversal", "method": {"name": "the symmetry of the structure as r²SCAN+rVV10 relaxed it, within 0.03 Å", "program": "dft", "known_error": "A shallow polar well can be lost in this method, as that of SbSI, a real ferroelectric, was in our tests."}, "notes": ["The values leave out spin–orbit coupling.", "The remaining notes are on the crystal's structure and ground state.", "The gap in r²SCAN+rVV10 is typically 20 to 30% too narrow, by our tests."], "caution": "The crystal's structure or ground state is in some doubt; see the notes after the results.", "structure": {"cell": {"a": 38.951, "b": 3.83, "c": 3.868, "beta": 90.11}, "sites": [["Ta", "4i", 0.0487, 0, 0.0242], ["Ta", "4i", 0.2847, 0, 0.0279], ["Ta", "4i", 0.382, 0, 0.0299], ["O", "2a", 0, 0, 0], ["O", "4i", 0.0499, 0, 0.5059], ["O", "4i", 0.1049, 0, 0.9948], ["O", "4i", 0.2284, 0, 0.9971], ["O", "4i", 0.2834, 0, 0.51], ["O", "4i", 0.3333, 0, 0.0074], ["O", "4i", 0.3832, 0, 0.5119], ["O", "4i", 0.4383, 0, 0.0009]], "relaxed_in": "r²SCAN+rVV10", "starting_structure": "a calculated one from the Materials Project"}, "values": {"spontaneous_polarisation_μC_per_cm2": 0}, "ground_state": {"method": "r²SCAN+rVV10", "program": "dft", "energy_above_hull_meV_per_atom": 34, "magnetic_order": "none"}, "notes_on_the_results": {"notes": ["The polar starting structure relaxes into one that isn't polar, and so has nothing to reverse.", "The remaining notes are on the crystal's structure and ground state.", "The crystal's relaxation began in space group C2 with 21 atoms in the primitive cell, and ended within 0.03 Å of the higher symmetry of space group C2/m.", "The crystal's strongest bonds, judged by their lengths, formed layers before its relaxation, and now form a three-dimensional network.", "The crystal lies 34 meV per atom above another structure of this formula, one built by analogy with a form of Nb₂O₅, in space group C2/c."]}}